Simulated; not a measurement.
{"formula": "DyNiSb", "space_group": "F-43m", "property": "relaxed structure and ground state", "method": {"name": "BEEF-vdW", "program": "VASP 6.6.1", "in_general": "The crystal is relaxed with density functional theory in VASP, a plane-wave PAW code, using BEEF-vdW, a nonlocal van der Waals functional that was trained on molecules, solids and surfaces, with spin. DFT starts from a learned potential's guess (PET-MAD or PET-OMat) where that lies near the starting structure, and from the starting structure too where the guess goes far. A few collinear magnetic orders are tried wherever a moment survives, and the relaxation keeps the starting symmetry unless such an order lowers it. All this is at 0 K, for perfectly ordered crystals, without zero-point energy, spin–orbit coupling or a Hubbard U. VASP gives the energies, forces and stresses, and our own optimiser moves the atoms and the cell, with the stress corrected for the finite cutoff.", "caveats": ["Holding 4f in the core can leave false steps in formation energy against La and Lu, which keep it in the valence. We haven't measured them in BEEF-vdW. A frozen 4f shell overstates the lanthanides' contraction. In our r²SCAN tests against measured cells, insulators' volumes were typically 2% too large with Pr or Nd and 1 to 2% too small with Dy to Tm, against 0.5% too large with Y, La or Lu.", "Our PAW files hold the 4f electrons of Dy in the core, as those of a trivalent ion, so its 4f moments and levels are left out unless a method treats that shell by name."]}, "notes": ["Dy is calculated as trivalent, with its 4f electrons held in the core, so their moment and levels are left out.", "Holding 4f in the core can leave false steps in formation energy against La and Lu, which keep it in the valence. We haven't measured them in BEEF-vdW. A frozen 4f shell overstates the lanthanides' contraction. In our r²SCAN tests against measured cells, insulators' volumes were typically 2% too large with Pr or Nd and 1 to 2% too small with Dy to Tm, against 0.5% too large with Y, La or Lu."], "values": {"volume_Å3_per_atom": 21.67, "density_g_per_cm3": 8.76, "formation_energy_eV_per_atom": -0.874, "band_gap_eV": 0.3, "least_direct_gap_eV": 1.13, "magnetic_order_without_4f_moments": "none"}, "structure": {"cell": {"a": 6.383}, "sites": [["Dy", "4a", 0, 0, 0], ["Ni", "4c", 0.25, 0.25, 0.25], ["Sb", "4b", 0.5, 0.5, 0.5]], "relaxed_in": "BEEF-vdW", "starting_structure": "a measured one from the Crystallography Open Database", "before_relaxation": {"space_group": "F-43m", "cell": {"a": 6.308}, "sites": [["Dy", "4a", 0, 0, 0], ["Ni", "4c", 0.25, 0.25, 0.25], ["Sb", "4b", 0.5, 0.5, 0.5]]}}, "measured": ["Measured at an unlisted temperature: a = 6.308 Å (Proc. Rare Earth Res. Conf., 11th 2, 642, 1974; COD 1524279). The relaxed volume is 3.6% larger."], "notes_on_the_results": {"notes": ["Relaxed DyNiSb: space group F-43m, 3 atoms in the primitive cell, 21.67 Å³ per atom, 8.76 g/cm³", "Neighbours: Dy has 4 Ni at 2.76 Å and 6 Sb at 3.19 Å. Ni has 4 Sb at 2.76 Å and 4 Dy at 2.76 Å. Sb has 4 Ni at 2.76 Å and 6 Dy at 3.19 Å.", "Formation energy: −0.874 eV per atom, from hcp Dy (space group P6_3/mmc), ferromagnetic fcc Ni (space group Fm-3m) and rhombohedral Sb (space group R-3m).", "Magnetism: no moments survive from a start with parallel spins. Dy's 4f moment is left out, since its 4f electrons are held in the core.", "Band gap (BEEF-vdW): 0.30 eV, indirect, from Γ to X. The least direct gap is 1.13 eV, at a point near k = (0.14, 0.04, 0.01). Here k is in the reciprocal axes of the conventional cell."]}, "run_times": {"this_calculation": ["VASP, BEEF-vdW single point, 3 runs (3 atoms): from 25 s (4×4×4 k-mesh, spin-polarised, light settings) to 34 s (8×8×8 k-mesh) on 16 vCPUs (AMD EPYC), summing to 86 s.", "The learned potential PET-OMat, finite-difference Hessian to precondition DFT's relaxation (3 atoms): 11 s on 4 vCPUs (AMD EPYC).", "VASP, BEEF-vdW relaxation (3 atoms, 5×5×5 k-mesh, 3 steps): 57 s on 16 vCPUs (AMD EPYC).", "VASP, BEEF-vdW single point with band energies (3 atoms, 7×7×7 k-mesh, bands at 100 k-points): 42 s on 16 vCPUs (AMD EPYC).", "Together these used 50 vCPU-minutes."]}}